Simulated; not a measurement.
{"formula": "Cu2ZnSnSe4", "space_group": "I-4", "property": "surface energy and work function", "of": {"face": "(0 0 1)", "terminations": ["half a plane of Se, with CuZn at 1.37 Å beneath it as cut", "half a plane of Se, with CuSn at 1.48 Å beneath it as cut"]}, "method": {"name": "r²SCAN on a slab", "program": "dft", "known_error": "In our r²SCAN tests, work functions were 0.2 eV too low on average and up to 0.7 (37 faces of 16 crystals), and five elements' mean surface energies within 21% of measurement; compounds' are untested."}, "notes": ["The surface stress is rough: in our test on one face of a metal, it went from 0.8 to 1.9 N/m with the mesh and the thickness.", "The cut leaves half of one plane on each side, and a face that ends in a whole plane can have very different values.", "The cut breaks 6.2 Cu–Se (2.41 to 2.42 Å), 3.1 Sn–Se (2.58 Å) and 3.1 Zn–Se (2.46 Å) bonds per nm², for the two new faces together.", "The slab's two sides differ, so its energy and stress are their means, and any pair of numbers is in the order of the terminations.", "The slab is bare and stoichiometric. A learned potential (PET-OMat) chose its cut and starting positions, from which r²SCAN relaxed it, with its middle held. A reconstruction may have been missed, and no other thickness was tried.", "The values leave out spin–orbit coupling.", "The remaining notes are on the crystal's structure and ground state.", "r²SCAN puts Cu's and Ag's filled d levels too high, so such a compound's gap is typically 0.6 to 1.1 eV too narrow, and can close."], "values": {"mean_surface_energy_J_per_m2": 0.75, "work_function_eV": [4.4, 5.77], "mean_tensile_surface_stress_averaged_over_directions_N_per_m": 0.3, "outer_atoms_move_out_from_slab_middle_A": [{"Se": 0.26}, {"Se": 0.05}]}, "structure": {"cell": {"a": 5.7, "c": 11.378}, "sites": [["Cu", "2a", 0, 0, 0], ["Cu", "2c", 0, 0.5, 0.25], ["Zn", "2b", 0, 0, 0.5], ["Sn", "2d", 0, 0.5, 0.75], ["Se", "8g", 0.2333, 0.259, 0.1201]], "relaxed_in": "r²SCAN", "starting_structure": "a calculated one from the Materials Project", "slab": {"atoms": 48, "thickness_A": 17.1, "surface_cell": {"a": 8.06, "b": 8.06, "gamma": 90.0}}}, "ground_state": {"method": "r²SCAN", "program": "dft", "energy_above_hull_meV_per_atom": 6, "magnetic_order": "none"}, "notes_on_the_results": {"notes": ["Relaxing forms new Se–Se bonds of 2.52 Å.", "Another cut of this face gives 0.71 J/m², as the mean of its two sides.", "Another cut of this face gives 0.8 J/m², as the mean of its two sides."]}, "run_times": {"this_property": ["The learned potential PET-OMat, first guess at the structure, which DFT may not use (8 atoms): 10 s on 4 vCPUs (AMD EPYC).", "The learned potential PET-OMat, screening and relaxations of candidate slabs, 3 runs (at most 112 atoms): from 60 s (1 face) to 3.5 min (14 faces) on 16 vCPUs, summing to 6.2 min.", "r²SCAN relaxation in a fixed cell, 6 runs (cell with vacuum): from 5.6 min (24 atoms, 49 k-points, 6 steps) to 50 min (48 atoms, 25 k-points, 6 steps) on 16 vCPUs (AMD EPYC), summing to 1.9 h.", "r²SCAN single point, 11 runs: from 58 s (8 atoms, 1,040 k-points) to 11 min (48 atoms, 49 k-points, cell with vacuum) on 16 vCPUs (AMD EPYC), summing to 48 min.", "r²SCAN single point with band energies, 3 runs (cell with vacuum): from 6.4 min (24 atoms, 80 k-points, bands at 29 k-points) to 39 min (48 atoms, 48 k-points, bands at 17 k-points) on 16 vCPUs (AMD EPYC), summing to 63 min.", "Together these used 62 vCPU-hours.", "These runs were for 6 cuts of its faces together."]}}